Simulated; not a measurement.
{"formula": "Sc5MgNi4", "space_group": "P4/mmm", "property": "orbital make-up of the electronic states", "method": {"name": "r²SCAN, with Löwdin's projections of the states", "program": "our DFT code", "known_error": "In our tests on 61 crystals, our DFT code and VASP agreed within 0.05 eV on a centre and 1 point on a share nine times in ten, but another choice of orbitals often changes a share by 10 to 60% of itself, and typically moves a centre by 0.1 eV, or by 0.3 for an early metal's d and 0.7 for a metal's p."}, "notes": ["Our DFT code projects the states on free atoms' orbitals, made orthogonal by Löwdin's method, and our own script averages over energy, so counts and shares are approximate.", "A shell's centre is the mean energy of the middle 80% of its filled states, over all its element's atoms, and its marks are the means around their 10% and 90% points. Its count includes its share of the bonds, so a formally empty shell has one too.", "Energies are from the Fermi level, and states are counted down to −12 eV, or −17 for Sc 3d. A shell may have gaps between its marks, so its centre is a mean and needn't be a level. Weight in a distant band can pull a mark far out, and the centre too.", "Densities of states are of both spins, and are converged to about 5%, except beside narrow peaks and in dips. Those at the Fermi level are averaged over about 0.1 eV, so beside a steep edge they take in its tail.", "The rest of the states lies in shells that aren't named, such as most elements' outer s, or in no orbital, as between the atoms. Most metals' empty p shells aren't projected on, so their neighbours' counts and shares take in part of that weight.", "The d shell of Sc is wide enough to take in part of the neighbours' states, so its weight in the filled states and at the Fermi level can be too high."], "values": {"filled_shells": {"Sc 3d": {"electrons_per_atom": 2.0, "centre_eV": -2.02, "lower_mark_eV": -3.6, "upper_mark_eV": -0.3}, "Ni 3d": {"electrons_per_atom": 8.9, "centre_eV": -2.15, "lower_mark_eV": -2.9, "upper_mark_eV": -1.2}}, "states_at_the_fermi_level_per_eV_per_atom": 0.67, "mean_states_per_eV_per_atom_in_ranges_from_the_fermi_level": {"−1.5 to 0 eV": 0.65, "−0.3 to 0 eV": 0.72, "0 to 0.3 eV": 0.69, "0 to 1.5 eV": 1.03}, "shares_at_the_fermi_level_percent": {"Sc 3d": 45, "Ni 3d": 28, "the rest": 27}, "states_at_the_fermi_level_per_eV_per_atom_of_its_element": {"Sc 3d": 0.61, "Ni 3d": 0.47}}, "structure": {"cell": {"a": 3.153, "c": 17.341}, "sites": [["Sc", "1a", 0, 0, 0], ["Sc", "2g", 0, 0, 0.1812], ["Sc", "2g", 0, 0, 0.3601], ["Mg", "1d", 0.5, 0.5, 0.5], ["Ni", "2h", 0.5, 0.5, 0.0905], ["Ni", "2h", 0.5, 0.5, 0.2738]], "relaxed_in": "r²SCAN", "starting_structure": "a calculated one from the Alexandria database"}, "ground_state": {"method": "r²SCAN", "program": "our DFT code", "energy_above_hull_meV_per_atom": 5, "magnetic_order": "none"}, "notes_on_the_results": {"notes": ["Within 1.5 eV of the Fermi level the density of states, per eV and atom and averaged over about 0.1 eV, is highest (2.02) at +1.20 eV. It stays above half of that from +0.73 to +1.38 eV. Within 1.5 eV of the Fermi level it is lowest (0.39) at −1.05 eV."]}, "run_times": {"this_property": ["Our DFT code, r²SCAN single point with density of states (10 atoms, 363 k-points, 1,764-point k-mesh for the density of states): 18 s on 16 vCPUs (AMD EPYC)."]}}